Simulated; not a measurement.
{"material": "GaN with B on 4.17% of the cation sites, as a (0001) film at -1% biaxial strain", "series": ["GaN with 2 B on cation sites, in a cell of 48 formula units, as a film: the strain changes", "GaN with n B on cation sites, in a cell of 48 formula units, as a film at -1% strain: the number n changes"], "method": "Plane-wave PAW DFT in our DFT code, with static nuclei, in a neutral periodic cell of 48 formula units, Ga46B2N48. Structures were searched with the learned potential PET-MAD, which also proposed the steps, and relaxed on r²SCAN+rVV10's forces at the k-point (¼, ¼, ¼). Values in r²SCAN, PBEsol and LDA are each relaxed again in that functional, on its own lattice, and HSE06's are single points on the r²SCAN+rVV10 structures. Energies, gaps and charges are taken on four k-points that include Γ, after a search for lower electronic states, which also tries spin in the main method, and in the others if the gap is narrow. A gap is between the last filled and the first empty level there, a defect's included. The smooth cutoff is centred at 570 eV, or 510 eV in HSE06. The film is a bulk cell with no surfaces, whose plane is held at this strain from the same composition's stress-free wurtzite phase (positive is tensile). Its height is free. The cations are in one fixed quasi-random arrangement. Coordinations are Hoppe's effective ones, with their weighted bond lengths. The layered structure is the wurtzite's own cell, relaxed with each column's mean buckling held at zero, so it needn't be a minimum. Two cells' levels are lined up by the mean electrostatic potential at their N atoms. There is no vibrational, surface or interface energy.", "known_errors": ["The checks against measurements give mean differences, for r²SCAN+rVV10 unless another method is named. Our marks were set beforehand. A value's is in brackets, and changes between compositions or stresses have to be within 50% of their size, with 80% going the right way.", "The lattice constant a, against AlScN and GaScN films: 0.8% off on 13 values (mark 1%); the changes are 31% off; 9 of 9 go the right way. This met our marks.", "The ratio c/a, against AlScN, AlBN, GaScN and ZnMgO films: 0.9% off on 20 values (mark 1.5%); the changes are 33% off; 12 of 12 go the right way. This met our marks.", "The HSE06 gap, against AlScN, AlBN, AlYN and ZnMgO films: 12% off on 13 values (mark 10%); the changes are 39% off; 7 of 8 go the right way. This missed our marks.", "The dopant's share past which rock salt is lower than wurtzite, against where it first appears in films: 33% off on 4 values (mark 25%). This missed our marks. It's 49% against 35 to 40% in AlScN, 37% against 58% in ZnMgO, and 19% against 30% in AlCrN.", "Other dopants weren't checked, nor the effects of vacancies or strain.", "VASP's r²SCAN+rVV10 differs by 1% on 7 energies (of 339 meV per formula unit on average).", "In undoped crystals, on 33 energies (of 350 meV per formula unit on average), the differences from the RPA are 3% for r²SCAN+rVV10, 5% for r²SCAN, 9% for PBEsol, 6% for LDA and 4% for HSE06.", "A doped cell's stress-free phases are searched twice, the second time harder. So a lower form may remain.", "Another quasi-random arrangement of the dopants changed 36 energies between phases by 5% on average, and 27 meV per formula unit at most."], "energy_over_the_wurtzite_phase_meV_per_formula_unit": {"layered hexagonal (held flat)": {"r²SCAN+rVV10": 584.7, "r²SCAN": 566.6, "PBEsol": 560.2, "LDA": 593.1, "HSE06": 574.2, "methods_agree_on_the_sign": "yes"}}, "lowest_of_these": {"r²SCAN+rVV10": "wurtzite", "r²SCAN": "wurtzite", "PBEsol": "wurtzite", "LDA": "wurtzite", "HSE06": "wurtzite"}, "changes": {"from": "GaN with B on 4.17% of the cation sites, as a (0001) film at 0% biaxial strain", "the layered hexagonal (held flat) phase's energy over the wurtzite phase's, in meV per formula unit": {"r²SCAN+rVV10": 45.8, "r²SCAN": 40.5, "PBEsol": 43.1, "LDA": 47.2, "HSE06": 41.6, "methods_agree_on_the_sign": "yes"}, "the wurtzite phase's gap, in eV": {"r²SCAN+rVV10": 0.04, "r²SCAN": 0.04, "PBEsol": 0.04, "LDA": 0.04, "HSE06": 0.05, "methods_agree_on_the_sign": "yes"}, "the wurtzite phase's last filled and first empty levels, in eV": {"HSE06": [0.03, 0.08]}}, "phases": {"wurtzite": {"search": "PET-MAD relaxed 17 starts, of which 17 kept this phase, and r²SCAN+rVV10 refined 1.", "r²SCAN+rVV10": {"a_A": 3.119, "c_A": 5.159, "c_over_a": 1.654, "mean_u": 0.3741, "least_and_most_buckling_of_a_column_A": [0.62, 0.79], "volume_per_cation_site_A3": 21.73, "by_element": {"Ga": {"coordination": 4.0, "bond_A": 1.931, "bader_charge_e": 1.67}, "B": {"coordination": 4.0, "bond_A": 1.647, "bader_charge_e": 2.21}, "N": {"coordination": 3.8, "bond_A": 1.906, "bader_charge_e": -1.69}}, "mean_stress_in_the_plane_GPa": -4.9}, "r²SCAN": {"a_A": 3.126, "c_A": 5.168}, "PBEsol": {"a_A": 3.124, "c_A": 5.169}, "LDA": {"a_A": 3.095, "c_A": 5.125}, "gap_eV": {"r²SCAN+rVV10": 2.51, "r²SCAN": 2.51, "PBEsol": 2.03, "LDA": 2.27, "HSE06": 3.42}}, "layered hexagonal (held flat)": {"r²SCAN+rVV10": {"a_A": 3.119, "c_A": 5.263, "c_over_a": 1.687, "mean_u": 0.5, "least_and_most_buckling_of_a_column_A": [0.0, 0.0], "volume_per_cation_site_A3": 22.17, "by_element": {"Ga": {"coordination": 3.1, "bond_A": 1.832, "bader_charge_e": 1.7}, "B": {"coordination": 3.0, "bond_A": 1.469, "bader_charge_e": 2.29}, "N": {"coordination": 2.9, "bond_A": 1.789, "bader_charge_e": -1.72}}, "mean_stress_in_the_plane_GPa": -21.8}, "r²SCAN": {"a_A": 3.126, "c_A": 5.362}, "PBEsol": {"a_A": 3.124, "c_A": 5.291}, "LDA": {"a_A": 3.095, "c_A": 5.22}, "gap_eV": {"r²SCAN+rVV10": 2.71, "r²SCAN": 2.65, "PBEsol": 2.17, "LDA": 2.45, "HSE06": 3.58}, "last_filled_and_first_empty_levels'_shifts_from_the_wurtzite_phase_eV": {"HSE06": [-0.12, 0.04]}}}, "r²SCAN+rVV10_structure_of_the_wurtzite_phase": {"cell_A": [[9.358, 0.0, 0.0], [0.0, 10.805, 0.0], [0.0, 0.0, 10.317]], "fractional_positions": {"Ga": "0.0006 0.9983 0.0003; 0.1684 0.2477 0.0004; 0.9971 0.1661 0.2497; 0.1673 0.4143 0.2508; 0.0044 0.0002 0.5001; 0.1694 0.2421 0.5002; 0.9991 0.1665 0.7512; 0.1669 0.4153 0.7504; 0.0006 0.5002 0.0003; 0.1671 0.7523 0.0001; 0.9959 0.6669 0.2505; 0.1710 0.9189 0.2559; 0.0031 0.5006 0.5007; 0.1720 0.7554 0.5005; 0.9993 0.6680 0.7502; 0.1702 0.9189 0.7429; 0.3345 0.9989 0.9982; 0.4990 0.2498 0.0003; 0.3360 0.1610 0.2552; 0.5018 0.4223 0.2508; 0.4975 0.2440 0.5004; 0.3339 0.1626 0.7434; 0.5015 0.4171 0.7502; 0.3333 0.5000 0.0000; 0.5039 0.7497 0.0051; 0.3384 0.6660 0.2497; 0.5007 0.9137 0.2556; 0.3332 0.4989 0.5013; 0.4983 0.7535 0.4932; 0.3350 0.6673 0.7507; 0.4969 0.9166 0.7422; 0.6652 0.9990 0.9995; 0.8325 0.2517 0.0006; 0.6666 0.1677 0.2503; 0.8304 0.4246 0.2510; 0.6614 0.0009 0.5006; 0.8332 0.2519 0.5006; 0.6669 0.1667 0.7509; 0.8316 0.4190 0.7499; 0.6660 0.5050 0.0061; 0.8290 0.7475 0.0059; 0.8282 0.9111 0.2507; 0.6640 0.5040 0.4933; 0.8301 0.7481 0.4935; 0.6661 0.6673 0.7484; 0.8329 0.9146 0.7500", "B": "0.3341 0.9998 0.4987; 0.6653 0.6680 0.2499", "N": "0.9984 0.9955 0.1895; 0.1690 0.2456 0.1891; 0.9984 0.1664 0.4366; 0.1686 0.4113 0.4383; 0.9989 0.9998 0.6872; 0.1664 0.2486 0.6871; 0.9990 0.1663 0.9390; 0.1668 0.4153 0.9379; 0.0017 0.5001 0.1876; 0.1672 0.7519 0.1891; 0.0039 0.6698 0.4375; 0.1899 0.9288 0.4461; 0.0007 0.5005 0.6882; 0.1675 0.7499 0.6876; 0.9987 0.6683 0.9394; 0.1679 0.9181 0.9320; 0.3370 0.9963 0.1841; 0.4994 0.2528 0.1890; 0.3341 0.1419 0.4457; 0.4978 0.4126 0.4374; 0.3341 0.9996 0.6604; 0.5005 0.2501 0.6873; 0.3342 0.1647 0.9325; 0.5022 0.4176 0.9391; 0.3324 0.4998 0.1867; 0.5227 0.7405 0.1971; 0.3329 0.6652 0.4363; 0.4775 0.9283 0.4452; 0.3335 0.4999 0.6887; 0.5009 0.7491 0.6812; 0.3352 0.6681 0.9396; 0.4992 0.9148 0.9326; 0.6648 0.0000 0.1881; 0.8313 0.2554 0.1880; 0.6675 0.1670 0.4371; 0.8338 0.4197 0.4377; 0.6670 0.0000 0.6876; 0.8332 0.2514 0.6882; 0.6665 0.1664 0.9382; 0.8308 0.4192 0.9388; 0.6654 0.5249 0.1970; 0.8100 0.7377 0.1966; 0.6633 0.6698 0.4114; 0.8324 0.9173 0.4377; 0.6659 0.5019 0.6820; 0.8322 0.7489 0.6823; 0.6659 0.6672 0.9341; 0.8329 0.9141 0.9392"}}, "run_times": ["one phase's search with PET-MAD, and its r²SCAN+rVV10 relaxations in our DFT code (96 atoms): 129 s on 4 vCPUs (AMD EPYC).", "one phase's search with PET-MAD, and its r²SCAN+rVV10 relaxations in our DFT code (96 atoms): 105 s on 8 vCPUs (AMD EPYC).", "one phase's r²SCAN+rVV10 relaxations in our DFT code as a clamped film, with starts and steps from PET-MAD (96 atoms): 74 s on 8 vCPUs (AMD EPYC).", "one route's r²SCAN+rVV10 relaxations and elastic bands in our DFT code, with starts and steps from PET-MAD (96 atoms): 2,482 s on 8 vCPUs (AMD EPYC 9755).", "r²SCAN+rVV10 single points in our DFT code, with a search for lower electronic states and Bader charges (96 atoms): 346 s on 8 vCPUs (AMD EPYC).", "the phases, bands and saddle relaxed again in r²SCAN, in our DFT code, with steps from PET-MAD (96 atoms): 1,799 s on 8 vCPUs (AMD EPYC).", "r²SCAN single points in our DFT code, with a search for lower electronic states (96 atoms): 130 s on 8 vCPUs (Intel Xeon).", "the phases, bands and saddle relaxed again in PBEsol, in our DFT code, with steps from PET-MAD (96 atoms): 709 s on 8 vCPUs (Intel Xeon).", "PBEsol single points in our DFT code, with a search for lower electronic states (96 atoms): 93 s on 8 vCPUs (Intel Xeon).", "the phases, bands and saddle relaxed again in LDA, in our DFT code, with steps from PET-MAD (96 atoms): 640 s on 8 vCPUs (AMD EPYC).", "LDA single points in our DFT code, with a search for lower electronic states (96 atoms): 131 s on 8 vCPUs (Intel Xeon).", "HSE06 single points in our DFT code, with a search for lower electronic states (96 atoms): 802 s on 16 vCPUs (AMD EPYC)."]}